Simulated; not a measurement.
{"formula": "C12H15Cl3NO5P", "space_group": "P2_1", "property": "refractive index and optical absorption", "method": {"name": "r²SCAN+rVV10 by independent particles, moved to HSE06's gap, without excitons, local fields, phonons or spin–orbit coupling", "program": "dft", "known_error": "In our tests on three crystals of molecules or rare-gas atoms the refractive index was 6 to 9% too high, partly because their relaxed cells are denser than the measured ones."}, "notes": ["The onsets rest on HSE06's gap, which is too narrow in such crystals, and leave out excitons, which lower a real edge and so take back much of that error, or reverse it. In our two tests, that gap lay 0.3 and 0.4 eV above the measured edge of absorption.", "Coordinates of k are in the reciprocal axes of the conventional cell.", "The remaining notes are on the crystal's structure and ground state.", "In a crystal of molecules, the gap in r²SCAN+rVV10 was typically 35 to 45% narrower than by G₀W₀ in our tests."], "values": {"refractive_index_at_long_wavelengths": 1.68, "electronic_permittivity": 2.81, "refractive_index_at_589_nm": 1.7, "refractive_index_at_589_nm_by_polarisation": {"along b": 1.67, "at 29° from a": 1.69, "at 24° from c": 1.74}, "birefringence_at_long_wavelengths": 0.063, "birefringence_at_589_nm": 0.069, "abbe_number": 49, "onset_of_direct_absorption_at_1_per_μm_eV": 5.26, "onset_above_band_gap_eV": 0.05, "onset_of_direct_absorption_at_10_per_μm_eV": 5.42, "direct_absorption_at_589_nm_per_μm": 0, "efficiency_of_an_ideal_solar_cell_0.5_μm_thick_by_direct_absorption_percent": 0.0}, "structure": {"cell": {"a": 5.605, "b": 15.141, "c": 8.714, "beta": 95.34}, "sites": [["C", "2a", 0.0217, -0.0004, 0.0514], ["C", "2a", 0.0267, 0.4484, 0.1003], ["C", "2a", 0.1228, 0.5, 0.2454], ["C", "2a", 0.1199, 0.8514, 0.448], ["C", "2a", 0.1873, 0.6026, 0.6939], ["C", "2a", 0.2463, 0.3781, 0.902], ["C", "2a", 0.2495, 0.3896, 0.0738], ["C", "2a", 0.2638, 0.5053, 0.7343], ["C", "2a", 0.2636, 0.3184, 0.1946], ["C", "2a", 0.3359, 0.36, 0.3258], ["C", "2a", 0.3473, 0.161, 0.7937], ["C", "2a", 0.3729, 0.4556, 0.2828], ["H", "2a", 0.0079, 0.4955, 0.3393], ["H", "2a", -0.0009, 0.5704, 0.9638], ["H", "2a", 0.1286, 0.9081, 0.881], ["H", "2a", 0.0382, 0.9159, 0.4609], ["H", "2a", 0.1484, 0.5697, 0.2196], ["H", "2a", 0.1521, 0.8196, 0.56], ["H", "2a", 0.2017, 0.9857, 0.1049], ["H", "2a", 0.2017, 0.2514, 0.1775], ["H", "2a", 0.2862, 0.8585, 0.3938], ["H", "2a", 0.2787, 0.1466, 0.6751], ["H", "2a", 0.3471, 0.3344, 0.4421], ["H", "2a", 0.3949, 0.1001, 0.8555], ["H", "2a", 0.4246, 0.3661, 0.865], ["H", "2a", 0.5033, 0.4935, 0.3558], ["H", "2a", 0.5025, 0.2048, 0.7978], ["P", "2a", 0.0385, 0.2922, 0.8256], ["O", "2a", 0.0468, 0.2958, 0.645], ["O", "2a", 0.1585, 0.201, 0.8729], ["O", "2a", 0.2007, 0.8014, 0.1192], ["O", "2a", 0.414, 0.47, 0.6617], ["O", "2a", 0.4436, 0.4473, 0.1285], ["N", "2a", 0.156, 0.4652, 0.8469], ["Cl", "2a", 0.128, 0.1067, 0.3568], ["Cl", "2a", 0.2725, 0.6745, 0.8509], ["Cl", "2a", 0.3298, 0.6391, 0.5319]], "relaxed_in": "r²SCAN+rVV10", "starting_structure": "a measured one from the Crystallography Open Database"}, "ground_state": {"method": "r²SCAN+rVV10", "program": "dft", "energy_above_hull_meV_per_atom": 316, "magnetic_order": "none"}, "notes_on_the_results": {"notes": ["Every transition is moved up by 1.10 eV, which makes the least direct gap 5.23 eV, as in HSE06. The band gap in HSE06 is 5.21 eV, and without phonons nothing is absorbed between the two.", "The transition across r²SCAN+rVV10's least direct gap, at the zone-boundary point k = (0.5, 0, −0.5), is forbidden or nearly so: its Kane energy 2|p|²/m is under 0.01 eV. The first transition at that point whose mean Kane energy is 1 eV or more lies 1.25 eV higher.", "The polarisations' onsets lie close together: their spread, from where one reaches 1 per μm to where all do, is 0.03 eV.", "Up to 12 eV, the mean ε₂, smoothed by 0.1 eV, has 6 peaks, of which the lowest in energy and the most prominent are 0.86 at 5.7 eV, 1.4 at 6.5 eV, 1.4 at 8.3 eV and 2.1 at 9.7 eV.", "The remaining notes are on the crystal's structure and ground state.", "Its volume ends 8% smaller than in the measured structure from which it began. The calculation leaves out thermal and zero-point expansion."]}, "run_times": {"this_property": ["HSE06 single point with band energies (74 atoms, 8 k-points, bands at 5 k-points): 67 s on 32 vCPUs (Intel Xeon).", "r²SCAN+rVV10 single point with independent-particle optics (74 atoms, 24 k-points, 12-point k-mesh for the optics, 302 bands, k·p interpolation between the k-points): 44 s on 16 vCPUs (AMD EPYC).", "r²SCAN+rVV10 single point with independent-particle optics (74 atoms, 24 k-points, 1 k-point for the optics, 112 empty bands): 73 s on 16 vCPUs (Intel Xeon).", "Together these used 67 vCPU-minutes."]}}